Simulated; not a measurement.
{"formula": "Zr2ON2", "space_group": "P1", "property": "elastic stiffness", "method": {"name": "r²SCAN, from the stresses under strains of about 1% with the atoms relaxed, at 0 K", "program": "dft", "known_error": "In our tests of r²SCAN on semiconductors and insulators without moments, the bulk modulus was typically 6% from the measured one (167 crystals), and the shear modulus 4%, mostly too high (57)."}, "notes": ["The constants are the independent ones, in Voigt's notation, with x along a and y in the plane of a and b.", "The first three moduli are a polycrystal's, as Hill's means of Reuss's and Voigt's bounds, and they give the sound speeds and the Debye temperature. The hydrostatic bulk modulus is a single crystal's, in the limit of zero pressure. The minimum conductivity is Cahill's estimate of what vibrations alone would carry in the same solid fully disordered, at high temperature, and isn't the crystal's.", "An elastically stable crystal can still have unstable vibrations.", "The remaining notes are on the crystal's structure and ground state.", "The gap in r²SCAN is typically 20 to 30% too narrow, by our tests."], "structure": {"cell": {"a": 8.772, "b": 8.78, "c": 8.795, "alpha": 109.42, "beta": 109.53, "gamma": 109.35}, "sites": [["Zr", "1a", 0, 0, 0], ["Zr", "1a", 0.0042, 0.5055, 0.5026], ["Zr", "1a", 0.0337, 0.2443, 0.7178], ["Zr", "1a", 0.2164, 0.4658, 0.1888], ["Zr", "1a", 0.2394, 0.7137, 0.9701], ["Zr", "1a", 0.2614, 0.2131, 0.4712], ["Zr", "1a", 0.2808, 0.9662, 0.749], ["Zr", "1a", 0.4579, 0.1789, 0.2202], ["Zr", "1a", 0.4992, 0.9272, 0.4409], ["Zr", "1a", 0.5104, 0.4319, 0.9378], ["Zr", "1a", 0.5431, 0.7546, 0.7203], ["Zr", "1a", 0.7271, 0.4648, 0.6903], ["Zr", "1a", 0.7517, 0.7252, 0.4729], ["Zr", "1a", 0.7587, 0.2104, 0.9663], ["Zr", "1a", 0.7832, 0.9581, 0.2515], ["Zr", "1a", 0.9661, 0.6713, 0.2194], ["O", "1a", 0.015, 0.2465, 0.455], ["O", "1a", 0.028, 0.9476, 0.2411], ["O", "1a", 0.2872, 0.6937, 0.7294], ["O", "1a", 0.3, 0.4916, 0.9825], ["O", "1a", 0.4716, 0.4862, 0.7069], ["O", "1a", 0.5241, 0.9503, 0.1949], ["O", "1a", 0.5287, 0.2354, 0.0238], ["O", "1a", 0.7195, 0.4368, 0.4163], ["N", "1a", 0.0256, 0.7551, 0.5053], ["N", "1a", 0.2142, 0.9422, 0.9595], ["N", "1a", 0.2153, 0.7276, 0.2033], ["N", "1a", 0.2446, 0.1753, 0.7013], ["N", "1a", 0.2635, 0.2572, 0.2442], ["N", "1a", 0.4802, 0.6689, 0.4368], ["N", "1a", 0.4921, 0.1845, 0.4798], ["N", "1a", 0.509, 0.9854, 0.6994], ["N", "1a", 0.7042, 0.6831, 0.195], ["N", "1a", 0.7424, 0.9764, 0.0065], ["N", "1a", 0.757, 0.4505, 0.9329], ["N", "1a", 0.785, 0.9887, 0.5124], ["N", "1a", 0.7959, 0.7419, 0.741], ["N", "1a", 0.981, 0.2027, 0.9234], ["N", "1a", 0.983, 0.4754, 0.7383], ["N", "1a", 0.9909, 0.4392, 0.2427]], "relaxed_in": "r²SCAN", "starting_structure": "a calculated one from the Materials Project"}, "values": {"bulk_modulus_GPa": 212, "shear_modulus_GPa": 99.4, "young_modulus_GPa": 258, "poisson_ratio": 0.3, "elastically_stable": true, "elastic_constants_GPa": {"C11": 348, "C12": 140, "C13": 147, "C22": 339, "C23": 150, "C33": 352, "C44": 103, "C55": 98.7, "C66": 96.1, "C14": 2.8, "C15": 1.2, "C16": 1.4, "C24": -0.3, "C25": -1.2, "C26": -3.6, "C34": -0.2, "C35": 0.0, "C36": 10.5, "C45": 8.5, "C46": 0.5, "C56": -0.1}, "density_g_per_cm3": 5.76, "hydrostatic_bulk_modulus_GPa": 212, "bulk_modulus_bounds_GPa": [212, 213], "shear_modulus_bounds_GPa": [99.1, 99.7], "universal_anisotropy_index": 0.03, "bulk_over_shear_modulus": 2.14, "young_moduli_along_x_y_z_GPa": [265, 253, 259], "linear_compressibilities_along_x_y_z_per_TPa": [1.59, 1.63, 1.49], "longitudinal_sound_speed_km_per_s": 7.74, "transverse_sound_speed_km_per_s": 4.15, "mean_sound_speed_km_per_s": 4.64, "debye_temperature_K": 587, "minimum_lattice_thermal_conductivity_W_per_m_K": 1.6}, "ground_state": {"method": "r²SCAN", "program": "dft", "energy_above_hull_meV_per_atom": 0, "magnetic_order": "none"}, "run_times": {"this_property": ["r²SCAN relaxation in a fixed cell for the elastic constants, 13 runs (40 atoms, 48 k-points): from 49 s to 2.7 min (both of those: 5 steps) on 16 vCPUs, summing to 17 min."]}}